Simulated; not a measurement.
{"formula": "YNiC2", "space_group": "Amm2", "property": "relaxed structure and ground state", "method": {"name": "vdW-DF2", "program": "VASP 6.6.1", "in_general": "The crystal is relaxed with density functional theory in VASP, a plane-wave PAW code, using vdW-DF2, a nonlocal van der Waals functional, with spin. DFT starts from a learned potential's guess (PET-MAD or PET-OMat) where that lies near the starting structure, and from the starting structure too where the guess goes far. A few collinear magnetic orders are tried wherever a moment survives, and the relaxation keeps the starting symmetry unless such an order lowers it. All this is at 0 K, for perfectly ordered crystals, without zero-point energy, spin–orbit coupling or a Hubbard U. VASP gives the energies, forces and stresses, and our own optimiser moves the atoms and the cell, with the stress corrected for the finite cutoff."}, "values": {"volume_Å3_per_atom": 13.06, "density_g_per_cm3": 5.45, "formation_energy_eV_per_atom": -0.341, "band_gap_eV": 0.0, "magnetic_order": "none"}, "structure": {"cell": {"a": 3.692, "b": 4.575, "c": 6.188}, "sites": [["Y", "2a", 0, 0, 0], ["Ni", "2b", 0.5, 0, 0.3857], ["C", "4e", 0.5, 0.1482, 0.6985]], "relaxed_in": "vdW-DF2", "starting_structure": "a calculated one from the Materials Project", "before_relaxation": {"space_group": "Amm2", "cell": {"a": 3.611, "b": 4.486, "c": 5.982}, "sites": [["Y", "2a", 0, 0, 0], ["Ni", "2b", 0.5, 0, 0.3897], ["C", "4e", 0.5, 0.1526, 0.6999]]}}, "notes_on_the_results": {"notes": ["Relaxed YNiC₂: space group Amm2, 4 atoms in the primitive cell, 13.06 Å³ per atom, 5.45 g/cm³", "Neighbours: Y has 8 C (4 at 2.71 and 4 at 2.74 Å) and 6 Ni at 3.02 Å. Ni has 4 C (2 at 1.98 and 2 at 2.05 Å) and 6 Y at 3.02 Å. C has 1 C at 1.36 Å, 2 Ni at 1.98 and 2.05 Å and 4 Y (2 at 2.71 and 2 at 2.74 Å). The shortest Y–Y distance is 3.69 Å and Ni–Ni 3.69 Å.", "Formation energy: −0.341 eV per atom, from hcp Y (space group P6_3/mmc), ferromagnetic fcc Ni (space group Fm-3m) and graphite (space group P6_3/mmc).", "Magnetism: no moments. No lower state came from starting with parallel spins.", "Band gap (vdW-DF2): none, so it is a metal. The density of states at the Fermi level, averaged over about 0.1 eV, is 0.33 per eV per atom."]}, "run_times": {"this_calculation": ["VASP, vdW-DF2 single point, 4 runs (4 atoms, light settings): from 35 s (105 k-points, spin-polarised) to 81 s (448 k-points, spin-polarised) on 16 vCPUs, summing to 3.8 min.", "The learned potential PET-OMat, finite-difference Hessian to precondition DFT's relaxation, 2 runs (4 atoms): 7 to 10 s each on 4 vCPUs (AMD EPYC).", "VASP, vdW-DF2 relaxation, 2 runs (4 atoms): 2.1 min (384 k-points, 5 steps) and 4.9 min (1,920 k-points, 4 steps) on 16 vCPUs (AMD EPYC).", "VASP, vdW-DF2 single point with band energies (4 atoms, 900 k-points, bands at 312 k-points): 84 s on 16 vCPUs (AMD EPYC).", "Together these used 3.3 vCPU-hours."]}}